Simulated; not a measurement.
{"formula": "Ti2SbP", "space_group": "R3m", "property": "optical response and colour of a metal", "method": {"name": "r²SCAN", "program": "dft", "known_error": "In our tests on 21 metals, its reflectance near 633 nm missed the measured one by 4 percentage points in the median, but by 19 to 28 in copper, TiN and AuAl₂, and in an earlier test by 38 in VN."}, "notes": ["The spectrum is that of independent particles, without local fields or spin–orbit coupling. The free electrons' damping isn't calculated, but taken as 0.1 eV. The transitions between bands are smeared by 0.1 eV, and their lifetimes, which would smooth peaks and dips, are left out.", "A reflectance is a flat surface's at normal incidence, and the colour is that of its mirror reflection in daylight. They and ε are means over polarisations. The film is free-standing and has that mean ε, and the sunlight is AM1.5G. The sphere is far smaller than the wavelength, and a value for a range is a mean over photon energy."], "caution": "Some of these results are doubtful; see the notes after them.", "structure": {"cell": {"a": 3.611, "c": 19.196}, "sites": [["Ti", "3a", 0, 0, 0], ["Ti", "3a", 0, 0, 0.1992], ["Sb", "3a", 0, 0, 0.4319], ["P", "3a", 0, 0, 0.6007]], "relaxed_in": "r²SCAN", "starting_structure": "a calculated one from the Alexandria database"}, "values": {"unscreened_plasma_energy_of_free_electrons_eV": null, "polarisation_of_plasmon_and_onset": "none, as they are those of the mean ε", "lowest_plasmon_eV": null, "interband_onset_eV": null, "reflectance_percent": {"450 nm": 45, "550 nm": 47, "633 nm": 49, "650 nm": 50}, "permittivity_at_633_nm": {"ε1": 3.4, "ε2": 18}, "interband_ε2": {"0.5 eV": 72, "0.75 eV": 45, "1 eV": 34, "1.25 eV": 29, "1.5 eV": 25, "2 eV": 18, "3 eV": 16, "5 eV": 8.2}, "colour_CIELAB": {"L*": 75, "a*": 0, "b*": 2, "C*": 2}, "sunlight_absorbed_by_an_opaque_piece_percent": 47, "daylight_through_a_10_nm_film_percent": 26, "width_of_hyperbolic_range_eV": 0.0, "absorption_of_a_small_sphere_in_water_um2_per_um3": {"400 to 700 nm": 13, "700 to 1350 nm": 4.9}, "mean_interband_ε2_from_800_to_2500_nm": 38}, "ground_state": {"method": "r²SCAN", "program": "dft", "energy_above_hull_meV_per_atom": 70, "magnetic_order": "none"}, "notes_on_the_results": {"notes": ["In this method it is a semimetal, whose few free carriers depend on how the Fermi level is smeared. Their plasma energy comes out about 1.4 eV (1.4 across c and 1.3 along c), which is too rough to count as a value, and the plasmon gets none either.", "The mean ε₂ of the transitions between bands is already over 1 at 0.3 eV, the lowest energy that is looked at, so no onset is given.", "At 633 nm, by axis, ε is 5.3 + 18i across c and −0.41 + 18i along c. Depending on the polarisation, it reflects 48% across c and 53% along c, a contrast of 5 points.", "The absorption of a small sphere of it in water has no strong, clear peak between 0.5 and 5 eV, but rises to 60 μm² per μm³ by 5 eV. The sphere's plasmon needs ε₁ near −3.5 and a small ε₂.", "From 1.43 eV to 2.00 eV, ε₁ is negative for one polarisation and positive for another, and that is the widest of several such stretches. But to count as hyperbolic it has to be larger in size than ε₂ in both, and no such range is 0.05 eV wide. Within that stretch it comes nearest at 1.68 eV, where ε is 5.8 + 21i across c and −3.3 + 24i along c.", "The remaining notes are on the crystal's structure and ground state.", "The crystal lies 70 meV per atom above another structure of this formula, one from the Materials Project in space group P6_3/mmc.", "The ground state's bands, in r²SCAN, touch or overlap only slightly, and that functional can close a real gap."]}, "run_times": {"this_property": ["r²SCAN single point with independent-particle optics (4 atoms, 864 k-points, 55 bands, k·p interpolation between the k-points): 69 s on 4 vCPUs (Intel Xeon)."]}}